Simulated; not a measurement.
{"formula": "K2PdS2", "space_group": "Immm", "property": "band gap", "method": {"name": "HSE06, without phonons or spin–orbit coupling, but for the values that name the coupling", "program": "our DFT code", "known_error": "In our tests on nine compounds of Pd, Pt or Ir without moments, none an oxide, fluoride or chloride, HSE06 missed the measured gap by 0.3 eV on average, either way."}, "notes": ["HSE06's band edges were sought on its k-mesh, at points where the ground state's bands lie at or near their edges, and where its own levels pointed to a narrower gap. So a place that symmetry doesn't fix is usually taken from those bands, and is only rough.", "Coordinates of k are in the reciprocal axes of the conventional cell."], "caution": "The crystal's structure or ground state is in some doubt; see the notes after the results.", "values": {"band_gap_eV": 2.23, "gap_type": "indirect", "valence_top_at": "near k = (0.47, 0, 0)", "conduction_bottom_at": "near k = (0.27, 0.51, 0)", "least_direct_gap_eV": 2.79, "least_direct_gap_at": "near k = (0.24, 0.5, 0)", "band_gap_with_spin_orbit_eV": 2.23}, "structure": {"cell": {"a": 3.614, "b": 7.143, "c": 9.363}, "sites": [["K", "4i", 0, 0, 0.3085], ["Pd", "2b", 0, 0.5, 0.5], ["S", "4g", 0, 0.2172, 0]], "relaxed_in": "r²SCAN", "starting_structure": "a calculated one from the Materials Project"}, "ground_state": {"method": "r²SCAN", "program": "our DFT code", "energy_above_hull_meV_per_atom": 0, "band_gap_eV": 1.3, "magnetic_order": "none"}, "repeats": [{"of": "relaxation and ground state", "report": ["VASP relaxed K₂PdS₂ again in r²SCAN, from our DFT code's structure but with its own starting spins, with VASP's own PAW files and energies of the elements. Our DFT code's values are in brackets.", "It has space group Immm, with a = 3.615 Å (3.614 Å), b = 7.134 Å (7.143 Å), c = 9.356 Å (9.363 Å), and no atom shifted by more than 0.002 Å within the cell.", "Formation energy: −1.086 eV per atom (−1.081).", "Volume: 24.13 Å³ per atom (24.17).", "Gap in HSE06: 2.24 eV (2.23).", "Gap in r²SCAN: 1.30 eV (1.30).", "For the gap, VASP ran HSE06 on a coarse k-mesh. Its gap is corrected by the change in our DFT code's from that mesh to the ground state's, which is under 0.01 eV."], "run_times": {"this_calculation": ["The learned potential PET-OMat, finite-difference Hessian to precondition DFT's relaxation (5 atoms): 11 s on 4 vCPUs (AMD EPYC).", "Our DFT code, HSE06 single point with band energies (5 atoms, 24 k-points, bands at 3 k-points): 6 s on 16 vCPUs (AMD EPYC)."]}}, {"of": "a study of the band edges with spin–orbit coupling", "report": ["VASP calculated the crystal again in r²SCAN with spin–orbit coupling, self-consistently and with no atom moved. VASP's levels were taken at the k-points of our DFT code's edges. The bands without the coupling are our DFT code's.", "Band gap with the coupling: 1.29 eV, indirect, from a point near k = (0, 0.01, 1) to a point near k = (0.26, 0.51, 0). Here k is in the reciprocal axes of the conventional cell.", "Without the coupling, neither edge is a threefold level that lies clear of the other bands, so no split-off energy is given.", "The crystal has an inversion, which with time reversal keeps every level twofold, so no band's spins are split."]}], "notes_on_the_results": {"notes": ["Spin–orbit coupling doesn't change the gap in r²SCAN on this structure, and so is taken not to change HSE06's.", "The remaining notes are on the crystal's structure and ground state.", "Learned potentials relaxed some other structures of this formula and put them higher, and DFT didn't calculate them, so one may still be lower."]}, "run_times": {"this_property": ["Our DFT code, HSE06 single point with band energies (5 atoms, 135 k-points, bands at 9 k-points): 16 s on 16 vCPUs (AMD EPYC).", "Our DFT code, r²SCAN+SOC single point with band energies (5 atoms, 80 k-points, with a search for the band edges over many further k-points): 5 s on 16 vCPUs (AMD EPYC).", "Together these used 5.6 vCPU-minutes.", "Of these, the runs added for a study of the band edges with spin–orbit coupling (methods run: r²SCAN+SOC) used 80 vCPU-seconds.", "A calculation may also rest on runs that weren't added for it."]}}